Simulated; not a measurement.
{"formula": "BeGeAsP", "space_group": "I2_12_12_1", "property": "spin–orbit splittings at the band edges", "method": {"name": "r²SCAN with spin–orbit coupling", "program": "dft", "known_error": "In our tests on 11 semiconductors with no atom heavier than tellurium, r²SCAN's split-off energies were typically 5% under the measured ones (in Carrier and Wei, arXiv:cond-mat/0403409), while its gaps are usually too narrow, and its spin splittings have had only one test against measurement (Sakano et al., arXiv:1205.3005)."}, "notes": ["The bands, and so the gap, were made self-consistent with spin–orbit coupling, with no atom moved.", "Coordinates of k are in the reciprocal axes of the conventional cell."], "values": {"r²SCAN_gap_without_the_coupling_eV": 0.97, "r²SCAN_gap_with_the_coupling_eV": 0.91, "valence_top_at": "Γ", "conduction_bottom_at": "near k = (0, 0, 0.89)", "valence_split_off_energy_eV": 0.2, "valence_spin_splitting_meV": 0, "valence_spin_splitting_coefficient_α_eV_Å": 0.06, "conduction_spin_splitting_meV": 12}, "structure": {"cell": {"a": 5.284, "b": 5.296, "c": 10.629}, "sites": [["Be", "4c", 0, 0.25, 0.1184], ["Ge", "4c", 0, 0.25, 0.6221], ["As", "4a", 0.2182, 0, 0.25], ["P", "4b", 0.25, 0.4777, 0]], "relaxed_in": "r²SCAN", "starting_structure": "a calculated one from the Open Quantum Materials Database"}, "ground_state": {"method": "r²SCAN", "program": "dft", "energy_above_hull_meV_per_atom": 8, "magnetic_order": "none"}, "notes_on_the_results": {"notes": ["Without the coupling, the valence edge at Γ has three levels within 92 meV. With it, the second pair of levels there lies 57 meV lower than the first, and the third 243 meV lower. That fits one threefold level which the crystal field has split, with a split-off energy of 204 meV, though the levels' orbitals weren't examined.", "Without the coupling, the conduction edge isn't a threefold level that lies clear of the other bands, so it gets no split-off energy.", "Spins at the valence edge: the band's two branches lie within 1 meV of each other. Near Γ they part by 2αk, with a linear coefficient α of 0.06 eV Å across [1 0 0] and next to nothing along it. The spins turn the opposite way to k as k goes round the point, in Dresselhaus's pattern. Their component along any one axis makes up at most 67% of their squared length, with each direction of k weighted by its splitting squared.", "Spins at the conduction edge: the band's two branches lie 12 meV apart. The edge lies 0.065 Å⁻¹ from the zone-boundary point k = (0, 0, 1), where time reversal makes them meet, and 32 meV lower than the band there. That is more than the splitting, so the edge has been moved by something else, and no Rashba coefficient describes it. Close to that point the band's branches part by 2αk, with α of 0.63 eV Å along [0 0 1] and next to nothing across it, which doesn't count as the edge's.", "The remaining notes are on the crystal's structure and ground state.", "At its size, the gap in r²SCAN is typically 20 to 40% too narrow, by our tests, and can be under half the real one."]}, "run_times": {"this_property": ["r²SCAN+SOC single point with band energies (8 atoms, 96 k-points, with a search for the band edges): 42 s on 16 vCPUs (AMD EPYC)."]}}